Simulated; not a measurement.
{"formula": "Cs2TcICl5", "space_group": "I4mm", "property": "magnetocrystalline anisotropy and orbital moments", "method": {"name": "r²SCAN with spin–orbit coupling, in the projected form, by second variation", "program": "dft", "known_error": "On insulators with first-row d³ or high-spin d⁵ ions in our tests, it missed the measured anisotropy by up to 0.35 meV per magnetic atom. On eight of those in the DFT code, second variation missed by up to 0.13 meV, which was half of that crystal's measured value, and gave the wrong sign for one with a tiny anisotropy. r²SCAN has no unique form for spins that can tilt. On 60 random magnets with small cells, in the DFT code but with older PAW data and coarser k-meshes, the spin–orbit part in its multicollinear form, which we trust less, differed from the projected form's by a median of 21%, and had the other sign for 6. In the projected form, second variation came within 10% of self-consistent runs for 56 of the 58 of those that had both."}, "notes": ["In the calculated order, spins are opposed in all of the Tc–Tc pairs at 7.30 Å and in none at 7.56 Å. The real crystal's pattern can be another.", "With 4d and 5d ions we have set three insulators against measurements, whose sizes are uncertain by a factor of two or three. For SrRu₂O₆ and NaOsO₃ r²SCAN gave the measured easy axis, but a smaller size, by up to about five times, or fifteen with canting left out. For (NH₄)₂ReF₆, with rubidium standing in for its ammonium, it gave about twice the size that a powder's susceptibility suggests, and the other sign.", "The anisotropy is for 0 K, and includes the dipolar energy. We haven't tested the orbital moments against measurements.", "An element's sites are numbered as they come in the structure.", "The remaining notes are on the crystal's structure and ground state.", "Without a U, the gap in r²SCAN+rVV10 of a compound with moments on an open d shell can be several times too narrow.", "With spin–orbit coupling a gap in r²SCAN+rVV10 is usually too narrow, so it needn't be nearer the real one than the gap without.", "r²SCAN+rVV10 can choose the wrong magnetic order, or give one to a crystal that really has none."], "values": {"anisotropy_constant_MJ_per_m3": -0.63, "anisotropy_energy_meV_per_magnetic_atom": -1.1, "easy_plane_at_right_angles_to": "c", "direction_is_clear_of_the_known_error": true, "orbital_moments_μB": {"spins along c": {"Tc": -0.032, "Cl2": 0.005}, "spins along a": {"Tc": 0.019, "Cl2": 0.003}}}, "structure": {"cell": {"a": 7.563, "c": 9.93}, "sites": [["Cs", "4b", 0, 0.5, 0], ["Tc", "2a", 0, 0, 0.2494], ["I", "2a", 0, 0, 0.9758], ["Cl", "2a", 0, 0, 0.4894], ["Cl", "8c", 0.2216, 0.2216, 0.2481]], "relaxed_in": "r²SCAN+rVV10", "starting_structure": "a calculated one from the Alexandria database"}, "ground_state": {"method": "r²SCAN+rVV10", "program": "dft", "energy_above_hull_meV_per_atom": 18, "magnetic_order": "antiferromagnetic"}, "notes_on_the_results": {"notes": ["Spin–orbit coupling is added to the collinear state by second variation. In r²SCAN the spin moments within atomic spheres are Tc ±2.08, Cl1 ±0.05, Cl2 ±0.04 μB. Without spin–orbit coupling, and on a rough k-mesh, the gap is about 1.8 eV.", "The spins lie in the plane at right angles to c. Along c they cost 1.13 meV per magnetic atom more, so K = −0.63 MJ/m³.", "In meV per magnetic atom, the energy along a less that along c is made of −1.12 from spin–orbit coupling in second variation and −0.01 from the dipolar fields between the atoms (without a sample's shape). Half the change in each element's spin–orbit energy is Cs +0.02, Tc −0.14, I −0.87, Cl −0.03. That splits what two elements cause together equally between them, and would add up to the first part if second order were exact.", "Orbital moments are means over a site's atoms, projected on orthogonalised (Löwdin) atomic orbitals, in second variation, and positive where parallel to the atom's spin.", "The dipolar part is summed over the spin density of the run without spin–orbit coupling. It leaves out each atom's field on itself, taking an atom to be all the points that lie nearest to it. With touching spheres as the atoms, it would be +0.00 meV per magnetic atom, in place of −0.01.", "In its projected form, r²SCAN sees the spin density only along the direction that is being tested, so a tilt of the spins away from that direction has no exchange field.", "The finest k-mesh has 216 points, with a smearing of 0.05 eV. The directions are compared by their free energies at that smearing. The PAW data and the cutoff, of 528 eV, are the defaults of the DFT code."]}, "run_times": {"this_property": ["r²SCAN single point (18 atoms, 3×3×3 k-mesh, spin-polarised): 15 s on 8 vCPUs (Intel Xeon).", "NumPy and SciPy, dipolar sum over the spin density: 10 s on 8 vCPUs (Intel Xeon).", "r²SCAN single point with force-theorem magnetic anisotropy, continued from the converged state (18 atoms, 3×3×3 k-mesh, 6×6×6 k-mesh for the non-self-consistent bands, spin-polarised): 2.2 min on 8 vCPUs (Intel Xeon).", "Together these used 21 vCPU-minutes."]}}